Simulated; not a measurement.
{"formula": "C4H4BrKN2O3", "space_group": "P2_1/c", "property": "band gap", "method": {"name": "HSE06, without phonons or spin–orbit coupling, but for the values that name the coupling", "program": "dft", "known_error": "In our tests on crystals other than halides to which it gave 4 to 6 eV, HSE06 missed 14 measured band gaps by 0.4 eV on average, nearly always too narrow, and 28 edges of absorption by as much, either way."}, "notes": ["HSE06's band edges were sought on its k-mesh, at points where the ground state's bands lie at or near their edges, and where its own levels pointed to a narrower gap. So a place that symmetry doesn't fix is usually taken from those bands, and is only rough.", "Coordinates of k are in the reciprocal axes of the conventional cell."], "values": {"band_gap_eV": 4.49, "gap_type": "indirect, but nearly direct", "valence_top_at": "near k = (0.2, 0, 0.24)", "conduction_bottom_at": "Γ", "least_direct_gap_eV": 4.5, "least_direct_gap_at": "Γ", "band_gap_with_spin_orbit_eV": 4.4}, "structure": {"cell": {"a": 7.977, "b": 7.083, "c": 14.429, "beta": 115.18}, "sites": [["K", "4e", 0.0006, 0.0531, 0.3039], ["C", "4e", 0.1815, 0.6193, 0.511], ["C", "4e", 0.2644, 0.6162, 0.6254], ["C", "4e", 0.2968, 0.7024, 0.4632], ["C", "4e", 0.4329, 0.1789, 0.8726], ["O", "4e", 0.1714, 0.5969, 0.6734], ["O", "4e", 0.2327, 0.7477, 0.3729], ["O", "4e", 0.2647, 0.1917, 0.8248], ["N", "4e", 0.4547, 0.6286, 0.6738], ["N", "4e", 0.4825, 0.7159, 0.5241], ["H", "4e", 0.0471, 0.6901, 0.4806], ["H", "4e", 0.1563, 0.0288, 0.9855], ["H", "4e", 0.4342, 0.2717, 0.0079], ["H", "4e", 0.4796, 0.1177, 0.7476], ["Br", "4e", 0.2532, 0.0999, 0.5747]], "relaxed_in": "r²SCAN+rVV10", "starting_structure": "a measured one from the Crystallography Open Database"}, "ground_state": {"method": "r²SCAN+rVV10", "program": "dft", "energy_above_hull_meV_per_atom": 87, "band_gap_eV": 3.63, "magnetic_order": "none"}, "notes_on_the_results": {"notes": ["At their nearest, the two edges' k-points lie 0.25 Å⁻¹ apart.", "The gap with spin–orbit coupling is HSE06's, less the 0.09 eV that the coupling takes from the gap in r²SCAN on this structure."]}, "run_times": {"this_property": ["HSE06 single point with band energies (60 atoms, 8 k-points, bands at 7 k-points): 34 s on 32 vCPUs (AMD EPYC).", "r²SCAN single point, 2 runs (60 atoms): 10 s (18 k-points) and 20 s (60 k-points) on 16 vCPUs (AMD EPYC).", "r²SCAN single point with band energies, 2 runs (60 atoms, 18 k-points): 23 s (bands at 39 k-points) and 34 s (bands at 67 k-points) on 16 vCPUs (AMD EPYC).", "r²SCAN+SOC single point with band energies (60 atoms, 18 k-points, with a search for the band edges over many further k-points): 46 s on 16 vCPUs (AMD EPYC).", "Together these used 54 vCPU-minutes.", "Of these, the runs added for a study of the band edges with spin–orbit coupling (methods run: r²SCAN, r²SCAN+SOC) used 35 vCPU-minutes.", "A calculation may also rest on runs that weren't added for it."]}}